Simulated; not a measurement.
{"formula": "Y3Au4Zn7", "space_group": "C2/m", "property": "Bader charges", "method": {"name": "r²SCAN, with Bader's analysis of the density", "program": "our DFT code", "known_error": "In our tests on over 100 crystals, our DFT code's and VASP's mean charges of an element differed by 0.01 e in the median, and by about 0.3 e at most, in perchlorates, where our DFT code's match a calculation with all the electrons."}, "notes": ["Sites are numbered by element in the order of the structure's list, and are given only where an element's atoms differ by 0.05 e or more.", "A Bader charge is not an oxidation state: in a salt it's usually smaller, and in an alloy it also counts how the atoms share the space.", "Our own script averages the atoms' charges, and gives any maximum of the density on a bond between two like atoms of a non-metal or metalloid to those atoms.", "Electrons between the atoms, as in an electride, count as an atom's unless the density has a maximum there.", "The values leave out spin–orbit coupling."], "values": {"mean_charges_e": {"Y": 1.77, "Au": -1.37, "Zn": 0.02}, "charges_of_unlike_sites_e": {"Y1": 1.81, "Y2": 1.75, "Au1": -1.3, "Au2": -1.44, "Zn1": -0.04, "Zn2": -0.03, "Zn3": 0.1, "Zn4": 0.04}, "mean_basin_volumes_Å3": {"Y": 15.6, "Au": 25.9, "Zn": 15.4}}, "structure": {"cell": {"a": 15.698, "b": 4.431, "c": 8.958, "beta": 124.04}, "sites": [["Y", "2a", 0, 0, 0], ["Y", "4i", 0.2941, 0, 0.2913], ["Au", "4i", 0.1278, 0, 0.8458], ["Au", "4i", 0.3437, 0, 0.7071], ["Zn", "2c", 0, 0, 0.5], ["Zn", "4i", 0.138, 0, 0.4265], ["Zn", "4i", 0.3351, 0, 0.9842], ["Zn", "4i", 0.4994, 0, 0.6756]], "relaxed_in": "r²SCAN", "starting_structure": "a calculated one from the Alexandria database"}, "ground_state": {"method": "r²SCAN", "program": "our DFT code", "energy_above_hull_meV_per_atom": 0, "magnetic_order": "none"}, "run_times": {"this_property": ["Our DFT code, r²SCAN single point with Bader charges (14 atoms, 400 k-points): 32 s on 16 vCPUs (AMD EPYC)."]}}